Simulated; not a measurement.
{"formula": "Sc3Co2Ge3", "space_group": "Cmcm", "property": "Bader charges", "method": {"name": "r²SCAN, with Bader's analysis of the density", "program": "our DFT code", "known_error": "In our tests on over 100 crystals, our DFT code's and VASP's mean charges of an element differed by 0.01 e in the median, and by about 0.3 e at most, in perchlorates, where our DFT code's match a calculation with all the electrons."}, "notes": ["Sites are numbered by element in the order of the structure's list, and are given only where an element's atoms differ by 0.05 e or more.", "A Bader charge is not an oxidation state: in a salt it's usually smaller, and in an alloy it also counts how the atoms share the space.", "Our own script averages the atoms' charges, and gives any maximum of the density on a bond between two like atoms of a non-metal or metalloid to those atoms.", "Electrons between the atoms, as in an electride, count as an atom's unless the density has a maximum there.", "The remaining notes are on the crystal's structure and ground state.", "r²SCAN puts the magnetic metals Cr, Fe and Co too low in energy beside many of their compounds, so one that has been made can seem unstable, most of all where that element is among its competing phases.", "r²SCAN can give a metal moments that are too large, or that the real one lacks, and can choose the wrong order."], "values": {"mean_charges_e": {"Sc": 1.55, "Co": -0.62, "Ge": -1.14}, "charges_of_unlike_sites_e": {"Ge1": -1.65, "Ge2": -0.88}, "mean_basin_volumes_Å3": {"Sc": 11.5, "Co": 16.0, "Ge": 21.8}}, "structure": {"cell": {"a": 4.029, "b": 9.962, "c": 13.129}, "sites": [["Sc", "4c", 0, 0.1429, 0.25], ["Sc", "8f", 0, 0.4179, 0.1108], ["Co", "8f", 0, 0.2873, 0.5874], ["Ge", "4c", 0, 0.8413, 0.25], ["Ge", "8f", 0, 0.116, 0.0429]], "relaxed_in": "r²SCAN", "starting_structure": "a measured one from the Crystallography Open Database"}, "ground_state": {"method": "r²SCAN", "program": "our DFT code", "energy_above_hull_meV_per_atom": 12, "magnetic_order": "antiferromagnetic"}, "run_times": {"this_property": ["Our DFT code, r²SCAN single point with Bader charges (32 atoms, 192 k-points, spin-polarised): 4.2 min on 16 vCPUs (AMD EPYC)."]}}